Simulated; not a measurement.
{"material": "Nb₃Ir on α-Ga₂O₃(11-20)", "family": "contacts to zinc oxide and gallium oxide", "design": {"semiconductor": "alpha-Ga2O3", "face": "(11-20)", "contact": "Nb3Ir"}, "name": "Nb₃Ir on α-Ga₂O₃(11-20)", "semiconductor": "alpha-Ga2O3", "semiconductor_face": "(11-20)", "contact": "Nb3Ir", "contact_structure": "relaxed from COD 4124664", "contact_space_group": "Pm-3n", "spin": "none, so any magnetic order is left out", "terminating_element": null, "segregated_element": null, "method": "Periodic cells of alternating semiconductor and contact, each with two interfaces and its own orientation of the contact, which takes the strain. The learned potential PET-MAD chose each cell's endings and arrangement. Our DFT code then relaxed all but the semiconductor's middle in r²SCAN (PAW, 480 eV). A barrier joins r²SCAN's Fermi level to the bulk's HSE06 band edges through the electrostatic potential in that middle, with spin–orbit coupling in the valence edge. It and the interface energy are means of the cell's two interfaces. The interface energy is against the bulk semiconductor and the strained contact, whose strain energy is the learned potential's, at the chemical potentials given, which are in the middle of any range that is left free, and against the pure element for any added atoms. That with no reservoir has each cell at the potentials that favour it least, of those that the two crystals allow. A relaxation has settled once its forces are under 0.12 eV/Å and the next step promises under 0.03 eV, or once they are under 0.35 eV/Å and two steps have gained under 0.03 eV.", "check_against_measurements": {"summary": "This method failed its comparison with measurements on such contacts. Against published electron barriers of 28 contacts on ZnO and β-Ga₂O₃, it was 0.57 eV off (root mean square), and 0.28 eV too low on average. The difference between two contacts was 0.75 eV off, which is worse than the 0.25 eV of predicting none, as it makes barriers vary with the metal far more than measured ones do. Compounds and interface energies are unchecked. That comparison came before the search was made to favour stoichiometric faces, and a rerun of most of its cases was still worse than predicting none. The calculated gaps of ZnO and β-Ga₂O₃ are only 2.50 and 4.19 eV, against a measured 3.35 (as quoted in Allen's thesis, University of Canterbury, 2008) and 4.88 (as quoted by Mock et al., Physical Review B 96, 245205, 2017), so hole barriers are probably too low. So these values are this method's, and aren't known to be a real contact's.", "properties": {}}, "notes": ["every interface is clean and at 0 K; the search lets the outer 3 to 4 Å of each crystal mix, which for a reactive metal can take up most or all of the contact, as that may be only 11 Å thick", "the search is short and can miss the lowest arrangement, and the barriers have no image lowering or band bending", "the k-mesh is shifted to leave out the zone's centre, so states at a band's very edge aren't sampled; a negative barrier means that the Fermi level lies in the band, and its size is rough", "VASP supplied the band edges' small steps from the k-mesh to the true extrema, and the spin–orbit shift", "in choosing the cells, any more or less O than a stoichiometric face has was priced at whichever end of the semiconductor's range of chemical potentials favours it least"], "caution": "Some of these results are doubtful; see the notes after them.", "electron_barrier_eV": 0.62, "hole_barrier_eV": 4.01, "hse06_band_gap_eV": 4.62, "interface_energy_J_per_m2": -1.52, "interface_energy_with_no_reservoir_J_per_m2": 0.76, "values_are": "means over the cells", "cells_without_a_result": 0, "barrier_standard_error_eV": 0.27, "barrier_standard_error_is": "from the 0.27 eV by which such a contact's cells usually scatter", "chemical_potentials_against_the_elements_eV": {"Ga": -2.59, "O": -1.72, "Nb": -0.33, "Ir": -0.98}, "cells": [{"contact_face": "(110)", "contact_strains_percent": [6.6, -3.2], "area_angstrom2": 38.7, "formula": "Ga32Ir8Nb26O54", "electron_barrier_eV": 0.62, "hole_barrier_eV": 4.01, "interface_energy_J_per_m2": -1.52, "rough_electron_barriers_at_the_semiconductors_upper_and_lower_faces_from_the_field_in_its_middle_eV": [0.8, 0.44], "k_mesh": [6, 4, 1], "largest_force_eV_per_angstrom": 0.075, "relaxation_settled": true, "thickest_mixed_layer_angstrom": 0.0, "contact_atoms": 34, "contact_atoms_over_3.6_angstrom_from_the_semiconductors": 19, "structure_from_the_learned_potential": {"lattice_angstrom": [[5.325, 0.0, 0.0], [0.659, 7.264, 0.0], [2.024, -2.051, 36.576]], "species": ["Nb", "Nb", "Ir", "Ir", "Nb", "Nb", "Nb", "Nb", "O", "O", "O", "O", "O", "O", "Ga", "Ga", "Ga", "Ga", "O", "O", "O", "O", "O", "O", "Ga", "Ga", "Ga", "Ga", "O", "O", "O", "O", "O", "O", "Ga", "Ga", "Ga", "Ga", "O", "O", "O", "O", "O", "O", "Ga", "Ga", "Ga", "Ga", "O", "O", "O", "O", "O", "O", "Ga", "Ga", "Ga", "Ga", "O", "O", "O", "O", "O", "O", "Ga", "Ga", "Ga", "Ga", "O", "O", "O", "O", "O", "O", "Ga", "Ga", "Ga", "Ga", "O", "O", "O", "O", "O", "O", "Ga", "Ga", "Ga", "Ga", "O", "O", "O", "O", "O", "O", "Nb", "Nb", "Nb", "Nb", "Ir", "Ir", "Nb", "Nb", "Nb", "Nb", "Nb", "Nb", "Ir", "Ir", "Nb", "Nb", "Nb", "Nb", "Nb", "Nb", "Ir", "Ir", "Nb", "Nb", "Nb", "Nb"], "cartesian_positions_angstrom": [[2.411, 6.533, -13.817], [4.56, 1.26, -13.797], [4.93, 5.71, -13.037], [1.994, 2.03, -13.004], [4.989, 3.12, -11.685], [2.235, 4.611, -11.692], [0.287, 0.087, -11.404], [2.939, 0.351, -11.266], [3.721, 4.043, -10.43], [2.348, 6.27, -10.308], [5.391, 1.709, -10.191], [2.756, 1.522, -9.642], [5.154, 6.604, -9.58], [0.987, 4.045, -9.941], [4.614, 4.695, -8.889], [1.37, 2.517, -8.822], [1.686, 6.274, -8.557], [4.283, 1.108, -8.633], [0.84, 0.734, -7.896], [4.788, 2.941, -7.988], [3.195, 5.43, -7.794], [0.52, 5.384, -7.315], [2.142, 2.92, -7.08], [3.539, 0.688, -6.954], [4.35, 6.178, -6.247], [1.664, 1.07, -6.194], [1.978, 4.634, -6.23], [4.055, 2.6, -6.238], [3.878, 4.352, -5.502], [2.432, 6.525, -5.514], [5.501, 1.827, -5.262], [2.833, 1.838, -4.744], [1.201, 4.335, -4.524], [5.114, 6.546, -4.529], [1.357, 2.582, -3.738], [4.298, 1.05, -3.738], [4.627, 4.682, -3.738], [1.687, 6.214, -3.738], [0.873, 0.713, -2.982], [4.781, 2.919, -2.982], [3.157, 5.448, -2.76], [5.819, 5.448, -2.225], [3.536, 0.713, -2.003], [2.119, 2.919, -2.003], [4.349, 6.214, -1.246], [1.965, 4.682, -1.246], [1.635, 1.05, -1.246], [4.019, 2.582, -1.246], [3.865, 4.345, -0.489], [2.449, 6.551, -0.489], [5.49, 1.816, -0.267], [2.827, 1.816, 0.267], [1.203, 4.345, 0.489], [5.111, 6.551, 0.489], [1.357, 2.582, 1.246], [4.298, 1.05, 1.246], [4.627, 4.682, 1.246], [1.687, 6.214, 1.246], [0.873, 0.713, 2.003], [4.781, 2.919, 2.003], [3.157, 5.448, 2.225], [0.494, 5.448, 2.76], [3.536, 0.713, 2.982], [2.119, 2.919, 2.982], [4.349, 6.214, 3.738], [1.965, 4.682, 3.738], [1.635, 1.05, 3.738], [4.019, 2.582, 3.738], [3.867, 4.339, 4.504], [2.448, 6.557, 4.504], [5.489, 1.814, 4.761], [2.826, 1.815, 5.275], [1.207, 4.326, 5.495], [5.108, 6.569, 5.496], [4.657, 4.63, 6.199], [1.658, 6.267, 6.2], [4.288, 1.088, 6.258], [1.364, 2.545, 6.26], [4.779, 2.914, 7.08], [0.869, 0.718, 7.085], [3.159, 5.454, 7.158], [0.501, 5.444, 7.706], [3.544, 0.747, 8.007], [2.105, 2.885, 8.008], [4.334, 6.23, 8.552], [1.999, 4.669, 8.564], [4.07, 2.573, 8.867], [1.574, 1.056, 8.876], [3.986, 4.431, 9.451], [2.297, 6.47, 9.49], [5.484, 1.825, 10.02], [2.823, 1.817, 10.284], [4.706, 6.719, 10.403], [1.625, 4.183, 10.421], [3.193, 5.434, 11.224], [0.538, 5.489, 11.453], [4.147, 1.094, 11.74], [1.514, 2.562, 11.747], [4.352, 3.673, 12.971], [1.34, -0.015, 12.978], [4.549, 6.447, 13.841], [1.792, 4.472, 13.849], [0.183, 1.83, 14.563], [2.846, 1.832, 14.56], [4.44, 4.533, 15.574], [1.905, 6.396, 15.573], [1.678, 3.64, 16.529], [4.005, 0.021, 16.531], [4.232, 2.715, 17.353], [1.455, 0.947, 17.36], [0.511, 5.462, 18.274], [3.171, 5.456, 18.303], [4.115, 0.946, 19.222], [1.567, 2.72, 19.23], [1.345, 0.018, 20.052], [4.337, 3.639, 20.05], [4.553, 6.384, 20.99], [1.771, 4.547, 21.015], [0.186, 1.818, 22.02], [2.848, 1.842, 22.003]]}, "structure_relaxed_in_r2scan": {"lattice_angstrom": [[5.325, 0.0, 0.0], [0.659, 7.264, 0.0], [2.065, -2.04, 36.546]], "species": ["Nb", "Nb", "Ir", "Ir", "Nb", "Nb", "Nb", "Nb", "O", "O", "O", "O", "O", "O", "Ga", "Ga", "Ga", "Ga", "O", "O", "O", "O", "O", "O", "Ga", "Ga", "Ga", "Ga", "O", "O", "O", "O", "O", "O", "Ga", "Ga", "Ga", "Ga", "O", "O", "O", "O", "O", "O", "Ga", "Ga", "Ga", "Ga", "O", "O", "O", "O", "O", "O", "Ga", "Ga", "Ga", "Ga", "O", "O", "O", "O", "O", "O", "Ga", "Ga", "Ga", "Ga", "O", "O", "O", "O", "O", "O", "Ga", "Ga", "Ga", "Ga", "O", "O", "O", "O", "O", "O", "Ga", "Ga", "Ga", "Ga", "O", "O", "O", "O", "O", "O", "Nb", "Nb", "Nb", "Nb", "Ir", "Ir", "Nb", "Nb", "Nb", "Nb", "Nb", "Nb", "Ir", "Ir", "Nb", "Nb", "Nb", "Nb", "Nb", "Nb", "Ir", "Ir", "Nb", "Nb", "Nb", "Nb"], "cartesian_positions_angstrom": [[2.388, 6.508, -13.803], [4.567, 1.263, -13.77], [4.904, 5.699, -12.974], [1.966, 2.056, -12.987], [4.939, 3.165, -11.679], [2.275, 4.606, -11.689], [0.241, 0.087, -11.384], [2.868, 0.392, -11.282], [3.68, 4.004, -10.354], [2.341, 6.273, -10.301], [5.37, 1.704, -10.162], [2.737, 1.504, -9.617], [5.161, 6.59, -9.514], [0.969, 4.044, -9.934], [4.611, 4.702, -8.882], [1.354, 2.514, -8.826], [1.665, 6.268, -8.558], [4.277, 1.107, -8.628], [0.834, 0.724, -7.87], [4.783, 2.941, -7.964], [3.179, 5.432, -7.763], [0.518, 5.382, -7.268], [2.137, 2.912, -7.05], [3.542, 0.694, -6.924], [4.352, 6.176, -6.246], [1.664, 1.069, -6.198], [1.977, 4.635, -6.23], [4.055, 2.601, -6.238], [3.873, 4.347, -5.477], [2.438, 6.533, -5.484], [5.499, 1.827, -5.236], [2.833, 1.835, -4.716], [1.205, 4.339, -4.501], [5.114, 6.543, -4.505], [1.357, 2.582, -3.738], [4.298, 1.05, -3.738], [4.627, 4.682, -3.738], [1.687, 6.214, -3.738], [0.873, 0.713, -2.982], [4.781, 2.919, -2.982], [3.157, 5.448, -2.76], [5.819, 5.448, -2.225], [3.536, 0.713, -2.003], [2.119, 2.919, -2.003], [4.349, 6.214, -1.246], [1.965, 4.682, -1.246], [1.635, 1.05, -1.246], [4.019, 2.582, -1.246], [3.865, 4.345, -0.489], [2.449, 6.551, -0.489], [5.49, 1.816, -0.267], [2.827, 1.816, 0.267], [1.203, 4.345, 0.489], [5.111, 6.551, 0.489], [1.357, 2.582, 1.246], [4.298, 1.05, 1.246], [4.627, 4.682, 1.246], [1.687, 6.214, 1.246], [0.873, 0.713, 2.003], [4.781, 2.919, 2.003], [3.157, 5.448, 2.225], [0.494, 5.448, 2.76], [3.536, 0.713, 2.982], [2.119, 2.919, 2.982], [4.349, 6.214, 3.738], [1.965, 4.682, 3.738], [1.635, 1.05, 3.738], [4.019, 2.582, 3.738], [3.868, 4.342, 4.482], [2.445, 6.553, 4.482], [5.489, 1.814, 4.731], [2.825, 1.813, 5.252], [1.2, 4.32, 5.467], [5.116, 6.575, 5.466], [4.656, 4.632, 6.2], [1.659, 6.264, 6.201], [4.288, 1.084, 6.26], [1.364, 2.545, 6.264], [4.778, 2.908, 7.044], [0.87, 0.721, 7.055], [3.16, 5.457, 7.113], [0.5, 5.444, 7.682], [3.543, 0.743, 7.984], [2.1, 2.886, 7.986], [4.323, 6.228, 8.553], [2.008, 4.67, 8.564], [4.061, 2.569, 8.865], [1.566, 1.049, 8.888], [3.952, 4.428, 9.396], [2.338, 6.46, 9.452], [5.476, 1.829, 10.0], [2.811, 1.811, 10.26], [4.743, 6.725, 10.378], [1.618, 4.174, 10.396], [3.249, 5.406, 11.219], [0.603, 5.528, 11.47], [4.118, 1.09, 11.733], [1.511, 2.581, 11.739], [4.332, 3.626, 12.949], [1.382, 0.046, 12.961], [4.575, 6.462, 13.804], [1.766, 4.465, 13.816], [0.193, 1.83, 14.626], [2.856, 1.837, 14.635], [4.435, 4.557, 15.57], [1.919, 6.38, 15.565], [1.677, 3.64, 16.483], [4.014, 0.028, 16.488], [4.246, 2.724, 17.361], [1.45, 0.941, 17.368], [0.52, 5.47, 18.261], [3.177, 5.469, 18.284], [4.115, 0.952, 19.193], [1.579, 2.735, 19.188], [1.362, 0.028, 20.08], [4.342, 3.643, 20.065], [4.584, 6.362, 20.961], [1.778, 4.569, 20.987], [0.178, 1.825, 21.921], [2.838, 1.865, 21.913]]}}], "notes_on_the_results": {"notes": ["in cell 1 the two interfaces together hold much more O than the semiconductor's formula gives, as the search could add and remove atoms; a real contact with less O to draw on could have another barrier", "a negative interface energy may mean that the two crystals gain by reacting, or may come from where a free chemical potential was put in its range. The barrier is that of the arrangements found, and another search could give a different one", "the search could add or remove atoms at the chemical potentials given, as if from a reservoir, and the interface energy includes what that gained; had the two crystals been their only source, with pure elements left over, the same cells would give 0.76 J/m², or less if those elements reacted in turn"]}, "run_times": ["structure search with the learned potential PET-MAD (120 atoms): 581 s on 16 vCPUs (Intel Xeon).", "r²SCAN relaxation in our DFT code (120 atoms): 388 s on 16 vCPUs (Intel Xeon).", "r²SCAN single point in our DFT code (120 atoms): 768 s on 16 vCPUs (Intel Xeon)."]}